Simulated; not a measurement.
{"formula": "Gd5Rh3", "space_group": "P6_3/mcm", "property": "magnetic moments under pressure", "method": {"name": "r²SCAN, from cells of slightly less and more volume with the shape and atoms relaxed, at 0 K", "program": "dft", "known_error": "In our tests of r²SCAN on three strongly magnetic metals, the net moment's fall with pressure was within 12% of the measured one in two of them, but three times too small in YFe₂, and in 29 crystals whose d ln m/d ln V was 1 or more, another meta-GGA found no magnetic order in half, and typically differed by a factor of two in the rest."}, "notes": ["The remaining notes are on the crystal's structure and ground state.", "r²SCAN can choose the wrong magnetic order in a metal."], "caution": "Some of these results are doubtful; see the notes after them.", "values": {"log_moment_slope_with_log_volume": 0.04, "hydrostatic_bulk_modulus_GPa": 75.9}, "structure": {"cell": {"a": 8.283, "c": 6.416}, "sites": [["Gd", "4d", "1/3", "2/3", 0], ["Gd", "6g", 0.2536, 0, 0.25], ["Rh", "6g", 0.6063, 0, 0.25]], "relaxed_in": "r²SCAN", "starting_structure": "a calculated one from the Open Quantum Materials Database"}, "ground_state": {"method": "r²SCAN", "program": "dft", "energy_above_hull_meV_per_atom": 20, "magnetic_order": "ferromagnetic", "kind_of_order_is_decided_in_this_method": false}, "notes_on_the_results": {"notes": ["With 2% less and more volume (steps of 0.02 in ln V), and the shape and atoms relaxed, in the same magnetic order, the pressure changes by +1.58 and −1.46 GPa, which is a bulk modulus of 75.9 GPa. Each 1% of volume changes a by 0.23% and c by 0.54%.", "The integral of the spin density's size, which is 4.75 μB per atom, changes by −0.09% when squeezed and by +0.08% when stretched, so d ln m/d ln V is 0.04. The net moment changes by +0.001 and −0.004 μB per formula unit.", "Its elastic constants didn't settle whether the structure is mechanically stable, and these results are for it with its symmetry kept.", "The remaining notes are on the crystal's structure and ground state.", "The magnetic order is undecided, since the lowest states are too close to rank with confidence."]}, "run_times": {"this_property": ["r²SCAN relaxation in a fixed cell, 5 runs (16 atoms, 288 k-points, spin-polarised): from 29 s (1 step) to 2.4 min (3 steps) on 16 vCPUs, summing to 8.1 min."]}}